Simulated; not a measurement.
{"material": "amorphous Al₀.₈Zn₀.₂O₁.₄ on GaN", "family": "amorphous insulators on GaN and silicon carbide", "design": {"channel": "GaN", "host": "Al", "guest": "Zn", "share": 0.2, "nitrogen": 0}, "what": "one cell of amorphous Al₀.₈Zn₀.₂O₁.₄", "formula": "Al44Zn11O77", "method": "Quenched from the melt with the learned potential PET-MAD, which also gave the vibrations, and relaxed with its cell in r²SCAN (our DFT code). The gap with vibrations is from one snapshot, so its difference from the gap at rest is noisy. A gap is at Γ. It passes over one filled level for every 20 anions, and up to as many empty ones that are spread over fewer than ten atoms. Our DFT code is version 0.2.0, and VASP is version 6.6.1, in our patched build r10. PET-MAD gives forces in two ways, as the gradient of its energy and by a quicker direct prediction, which needn't agree with it. This cell was quenched with the gradient, and the glasses in the method's own check against measurements with the direct forces. The optical permittivity is from r²SCAN in VASP.", "check_against_measurements": {"summary": "Barriers for holes were compared with 18 photoemission values from three groups, mostly of simple oxides on GaN. A change of insulator within one group's values was 0.63 eV off, against 1.03 eV for predicting no change, but among the metal oxides alone it was hardly better than predicting no change. Barriers for electrons failed the same check (1.6 eV off, no better than no change), and oxynitrides, the interface's own dipole and the other properties are unchecked.", "properties": {"barrier for holes": {"bar": "missed, with an error in a change of 0.63 eV, where 0.5 was allowed and predicting no change gives 1.03", "least_change_taken_as_resolved": "0.65 eV"}}, "failed": {"barrier for electrons": "an error in a change of 1.63 eV, against a bar of 0.50 and 1.60 for predicting no change"}}, "known_limit": "Against 12 measured cases on GaN and SiC, ten of this method's conduction edges were within about 0.8 eV, as often high as low. MgO's was about 3 eV too low, and that of an oxide of Al and Ti 1.5 eV too high. So a change in the barrier for electrons between insulators was no better than predicting none.", "caveats": ["By our own rule, a cell is partly crystallised if its cations' strongest Bragg peak is over half a perfect crystal's. Glassy ones have 0.15 to 0.4 of it, and some lie between.", "The hybrid's gaps of these glasses can miss those of real films by about 2 eV either way. Silica's is 9.9 eV against a measured 8.9 (Afanas'ev and Stesmans, 2000), and MgO's barriers on GaN are 2.3 eV for holes and 0.1 for electrons, against a measured 1.2 and 2.8 (Supardan and colleagues, 2019)."], "quench_ps": 14.4, "partly_crystallised": false, "density_g_cm3": 3.264, "optical_permittivity_zz": 2.786, "gap_ev": {"r2scan": 3.548, "hse06": 4.699, "dielectric_dependent_pbe0": 6.539, "dielectric_dependent_pbe0_with_vibrations": 6.33}, "cations": {"Al": {"anions_around": 4.318, "median_bond_angstrom": 1.787}, "Zn": {"anions_around": 3.909, "median_bond_angstrom": 1.997}}, "largest_force_left_ev_angstrom": 0.03, "structure_from_learned_potential": {"lattice_angstrom": [[11.721, 0.0, 0.0], [0.0, 11.721, 0.0], [0.0, 0.0, 11.721]], "sites_fractional": [["O", 0.0359, 0.9451, 0.3238], ["Al", 0.8752, 0.9918, 0.0351], ["Al", 0.3453, 0.6031, 0.5869], ["Zn", 0.8493, 0.4775, 0.5256], ["O", 0.4854, 0.0077, 0.0626], ["O", 0.0815, 0.8042, 0.9085], ["O", 0.8053, 0.5865, 0.3812], ["O", 0.3909, 0.0069, 0.2933], ["Al", 0.0763, 0.6166, 0.4224], ["O", 0.0578, 0.2557, 0.0166], ["Al", 0.1115, 0.2525, 0.1617], ["O", 0.6797, 0.4341, 0.561], ["O", 0.3352, 0.732, 0.6649], ["Zn", 0.185, 0.3925, 0.6576], ["O", 0.2641, 0.9662, 0.9886], ["O", 0.7034, 0.2149, 0.4869], ["O", 0.0745, 0.3636, 0.2582], ["Zn", 0.6925, 0.0622, 0.4086], ["Al", 0.0596, 0.3851, 0.4137], ["O", 0.4048, 0.4731, 0.0298], ["O", 0.6672, 0.7824, 0.8529], ["O", 0.2591, 0.2201, 0.1884], ["Zn", 0.1252, 0.3888, 0.9261], ["O", 0.4431, 0.8369, 0.8424], ["O", 0.0162, 0.5311, 0.5346], ["Al", 0.4281, 0.2446, 0.737], ["O", 0.4879, 0.3559, 0.8296], ["O", 0.6772, 0.0274, 0.7738], ["Al", 0.7497, 0.9038, 0.8166], ["Al", 0.6658, 0.5321, 0.3515], ["Al", 0.741, 0.8702, 0.2351], ["Al", 0.5053, 0.4931, 0.7769], ["O", 0.8652, 0.1182, 0.9443], ["O", 0.444, 0.7198, 0.0686], ["Al", 0.0166, 0.133, 0.9513], ["O", 0.5504, 0.1956, 0.6612], ["Al", 0.6088, 0.5693, 0.6035], ["Al", 0.4939, 0.3614, 0.9824], ["O", 0.329, 0.2969, 0.6407], ["Al", 0.2472, 0.2205, 0.5369], ["O", 0.403, 0.2591, 0.0322], ["O", 0.1256, 0.305, 0.522], ["Al", 0.2432, 0.727, 0.2515], ["Al", 0.4841, 0.6893, 0.3785], ["Al", 0.7722, 0.4388, 0.7801], ["O", 0.1779, 0.4906, 0.4081], ["O", 0.246, 0.5813, 0.2168], ["Zn", 0.3697, 0.1033, 0.9862], ["O", 0.2199, 0.9131, 0.7474], ["Al", 0.9406, 0.0543, 0.276], ["O", 0.8503, 0.9737, 0.1794], ["O", 0.4413, 0.9764, 0.6541], ["O", 0.8577, 0.7547, 0.2531], ["Al", 0.79, 0.2801, 0.3808], ["O", 0.2174, 0.5506, 0.6518], ["Al", 0.0131, 0.5534, 0.6879], ["Zn", 0.1148, 0.9589, 0.1602], ["Al", 0.1112, 0.5022, 0.1822], ["Al", 0.9547, 0.7679, 0.8342], ["Al", 0.8286, 0.7396, 0.4102], ["O", 0.8196, 0.515, 0.1497], ["Al", 0.726, 0.4792, 0.0431], ["O", 0.3475, 0.1524, 0.8229], ["O", 0.7918, 0.7763, 0.5581], ["O", 0.6187, 0.3746, 0.062], ["O", 0.196, 0.1117, 0.6289], ["O", 0.8384, 0.143, 0.3364], ["O", 0.4627, 0.5201, 0.6376], ["O", 0.0268, 0.9914, 0.0158], ["Al", 0.9319, 0.8083, 0.6101], ["Al", 0.3859, 0.6124, 0.9833], ["O", 0.326, 0.1889, 0.425], ["O", 0.674, 0.7984, 0.118], ["O", 0.1508, 0.3044, 0.7905], ["O", 0.4925, 0.8208, 0.4601], ["Al", 0.2059, 0.1683, 0.7703], ["O", 0.1707, 0.7986, 0.1409], ["O", 0.052, 0.5937, 0.0693], ["O", 0.2507, 0.6591, 0.9425], ["O", 0.5874, 0.723, 0.6475], ["O", 0.6571, 0.6126, 0.0185], ["O", 0.8763, 0.4931, 0.6931], ["O", 0.6843, 0.3845, 0.3192], ["O", 0.189, 0.4076, 0.0821], ["O", 0.4643, 0.6121, 0.8528], ["Al", 0.3076, 0.5013, 0.3347], ["O", 0.9766, 0.7436, 0.4619], ["Al", 0.091, 0.8575, 0.4301], ["O", 0.6491, 0.5242, 0.7557], ["Al", 0.1535, 0.9432, 0.8908], ["Al", 0.5181, 0.0372, 0.2036], ["O", 0.3762, 0.7759, 0.2964], ["O", 0.7425, 0.2939, 0.7398], ["O", 0.8114, 0.4425, 0.9243], ["O", 0.5668, 0.6155, 0.2589], ["Al", 0.3243, 0.3538, 0.1238], ["O", 0.7031, 0.8185, 0.3768], ["O", 0.0185, 0.5741, 0.2879], ["O", 0.4988, 0.1831, 0.2406], ["O", 0.0435, 0.9103, 0.5711], ["O", 0.3748, 0.5937, 0.4358], ["Zn", 0.4097, 0.874, 0.0037], ["Al", 0.5731, 0.0409, 0.6567], ["Al", 0.3648, 0.8709, 0.7212], ["O", 0.0663, 0.5245, 0.8305], ["Al", 0.6636, 0.2887, 0.6071], ["O", 0.0489, 0.1213, 0.2001], ["Al", 0.5412, 0.7345, 0.7924], ["Al", 0.7402, 0.7464, 0.9833], ["Al", 0.1334, 0.7117, 0.0219], ["O", 0.6437, 0.9913, 0.2645], ["O", 0.9075, 0.3593, 0.4253], ["O", 0.8713, 0.6885, 0.9279], ["Al", 0.3558, 0.1605, 0.2896], ["Al", 0.5767, 0.6839, 0.1262], ["O", 0.1664, 0.7332, 0.3806], ["O", 0.6509, 0.976, 0.5462], ["Al", 0.6386, 0.8237, 0.5227], ["O", 0.003, 0.7043, 0.7034], ["Zn", 0.9448, 0.5406, 0.9515], ["Zn", 0.7622, 0.161, 0.8272], ["Zn", 0.5552, 0.3339, 0.2282], ["O", 0.3892, 0.4011, 0.2573], ["Al", 0.3741, 0.8967, 0.3971], ["Al", 0.8825, 0.6077, 0.2412], ["O", 0.8011, 0.8941, 0.9587], ["O", 0.1047, 0.0817, 0.8413], ["Zn", 0.2209, 0.6548, 0.7815], ["Al", 0.1773, 0.9662, 0.6097], ["O", 0.5969, 0.6127, 0.4601], ["O", 0.8815, 0.8718, 0.7496], ["O", 0.2427, 0.9179, 0.4786]]}, "structure_after_r2scan": {"lattice_angstrom": [[11.74, 0.084, 0.001], [0.084, 11.637, 0.151], [0.001, 0.151, 11.687]], "sites_fractional": [["O", 0.0381, 0.9436, 0.3215], ["Al", 0.8741, 0.9934, 0.0313], ["Al", 0.3462, 0.6071, 0.5884], ["Zn", 0.8612, 0.4761, 0.5261], ["O", 0.4832, 0.0072, 0.0595], ["O", 0.0792, 0.8055, 0.9085], ["O", 0.8049, 0.5807, 0.3853], ["O", 0.39, 0.0067, 0.2878], ["Al", 0.0782, 0.6122, 0.4269], ["O", 0.06, 0.2575, 0.009], ["Al", 0.1146, 0.2535, 0.1535], ["O", 0.6707, 0.4428, 0.5414], ["O", 0.3352, 0.7371, 0.6636], ["Zn", 0.179, 0.3968, 0.6382], ["O", 0.2563, 0.9694, 0.9935], ["O", 0.7081, 0.2146, 0.4858], ["O", 0.0734, 0.3604, 0.2515], ["Zn", 0.6952, 0.0597, 0.4044], ["Al", 0.0627, 0.377, 0.4027], ["O", 0.4066, 0.4701, 0.0323], ["O", 0.6626, 0.7837, 0.8607], ["O", 0.2598, 0.2203, 0.1912], ["Zn", 0.126, 0.3904, 0.9193], ["O", 0.4354, 0.8369, 0.8468], ["O", 0.0248, 0.5305, 0.5469], ["Al", 0.4263, 0.2476, 0.7347], ["O", 0.4878, 0.3544, 0.8304], ["O", 0.6725, 0.0295, 0.7725], ["Al", 0.7448, 0.9039, 0.8181], ["Al", 0.6635, 0.5216, 0.3807], ["Al", 0.7425, 0.871, 0.233], ["Al", 0.5062, 0.4937, 0.7785], ["O", 0.8622, 0.123, 0.9402], ["O", 0.4447, 0.7159, 0.0731], ["Al", 0.0133, 0.1373, 0.9451], ["O", 0.5487, 0.2008, 0.6567], ["Al", 0.6095, 0.5804, 0.6091], ["Al", 0.4956, 0.3573, 0.9842], ["O", 0.3274, 0.2991, 0.6353], ["Al", 0.2537, 0.2164, 0.5333], ["O", 0.4018, 0.257, 0.0322], ["O", 0.1281, 0.2945, 0.5106], ["Al", 0.2425, 0.7266, 0.2532], ["Al", 0.4837, 0.6925, 0.3801], ["Al", 0.7729, 0.436, 0.7824], ["O", 0.1804, 0.4838, 0.4095], ["O", 0.2464, 0.5802, 0.2191], ["Zn", 0.3655, 0.1042, 0.9839], ["O", 0.2164, 0.9129, 0.7486], ["Al", 0.9444, 0.0523, 0.2698], ["O", 0.8525, 0.9724, 0.1766], ["O", 0.4398, 0.9816, 0.6565], ["O", 0.8547, 0.7469, 0.2514], ["Al", 0.7953, 0.278, 0.3786], ["O", 0.2235, 0.5518, 0.6567], ["Al", 0.0073, 0.5549, 0.6974], ["Zn", 0.1255, 0.9645, 0.1489], ["Al", 0.1131, 0.5019, 0.1827], ["Al", 0.9518, 0.7686, 0.8375], ["Al", 0.8288, 0.736, 0.4105], ["O", 0.8382, 0.507, 0.1405], ["Al", 0.7291, 0.4722, 0.048], ["O", 0.3424, 0.1574, 0.8216], ["O", 0.7905, 0.7676, 0.5604], ["O", 0.6202, 0.3694, 0.0641], ["O", 0.1976, 0.1102, 0.6273], ["O", 0.8426, 0.1419, 0.332], ["O", 0.4657, 0.526, 0.6393], ["O", 0.0241, 0.9925, 0.0088], ["Al", 0.9278, 0.8075, 0.6107], ["Al", 0.387, 0.6119, 0.9864], ["O", 0.3414, 0.181, 0.4295], ["O", 0.6698, 0.7969, 0.1223], ["O", 0.1438, 0.3108, 0.7782], ["O", 0.4922, 0.8259, 0.4577], ["Al", 0.2023, 0.1739, 0.7644], ["O", 0.1724, 0.7989, 0.1397], ["O", 0.0543, 0.5977, 0.074], ["O", 0.252, 0.66, 0.9424], ["O", 0.5857, 0.7309, 0.6557], ["O", 0.6602, 0.6088, 0.0291], ["O", 0.8719, 0.494, 0.6914], ["O", 0.6887, 0.3838, 0.3168], ["O", 0.1896, 0.4066, 0.0805], ["O", 0.4687, 0.6113, 0.8573], ["Al", 0.3109, 0.4991, 0.3377], ["O", 0.9757, 0.7415, 0.4629], ["Al", 0.0897, 0.855, 0.4307], ["O", 0.6499, 0.5204, 0.7522], ["Al", 0.1486, 0.9463, 0.8905], ["Al", 0.5182, 0.0378, 0.1996], ["O", 0.3732, 0.7772, 0.2979], ["O", 0.7413, 0.2971, 0.7304], ["O", 0.8097, 0.437, 0.9256], ["O", 0.5662, 0.6093, 0.27], ["Al", 0.3261, 0.3539, 0.1243], ["O", 0.7109, 0.828, 0.3786], ["O", 0.0179, 0.5663, 0.2953], ["O", 0.5003, 0.1835, 0.238], ["O", 0.0402, 0.9089, 0.5706], ["O", 0.378, 0.5915, 0.4377], ["Zn", 0.4066, 0.8732, 0.0086], ["Al", 0.5714, 0.0439, 0.6526], ["Al", 0.3625, 0.8747, 0.7218], ["O", 0.0585, 0.5267, 0.839], ["Al", 0.6608, 0.2937, 0.5987], ["O", 0.0516, 0.1204, 0.1908], ["Al", 0.5382, 0.7386, 0.7991], ["Al", 0.7383, 0.7462, 0.9899], ["Al", 0.1349, 0.7131, 0.0224], ["O", 0.646, 0.9946, 0.2585], ["O", 0.9114, 0.3577, 0.4244], ["O", 0.8684, 0.6888, 0.9324], ["Al", 0.3595, 0.1612, 0.2903], ["Al", 0.5768, 0.6786, 0.135], ["O", 0.1667, 0.7292, 0.3836], ["O", 0.6498, 0.9762, 0.5452], ["Al", 0.6381, 0.8223, 0.5219], ["O", 0.0003, 0.7058, 0.7075], ["Zn", 0.9398, 0.5388, 0.9679], ["Zn", 0.7586, 0.1611, 0.8203], ["Zn", 0.5585, 0.3339, 0.2313], ["O", 0.3899, 0.3977, 0.2596], ["Al", 0.3712, 0.8989, 0.3962], ["Al", 0.8813, 0.5988, 0.244], ["O", 0.7974, 0.8959, 0.9602], ["O", 0.1018, 0.0863, 0.8359], ["Zn", 0.2225, 0.6584, 0.7808], ["Al", 0.1727, 0.9658, 0.6085], ["O", 0.6029, 0.6339, 0.4679], ["O", 0.8756, 0.8722, 0.7493], ["O", 0.2396, 0.9174, 0.4782]]}, "run_times": ["r²SCAN and HSE06 on the channel's crystal in our DFT code (4 atoms): 11 s on 16 vCPUs (Intel Xeon).", "melt and quench of the insulator on the channel with PET-MAD, 10 runs (309 atoms): 706 to 2,311 s each on 16 vCPUs (AMD EPYC, Intel Xeon).", "r²SCAN relaxation of the stack in our DFT code, 10 runs (399 atoms): 346 to 827 s each on 16 vCPUs (AMD EPYC, Intel Xeon).", "melt, quench and vibrations of the glass with PET-MAD, on its energy's gradient, 6 runs (132 atoms): 2,473 to 5,121 s each on 4 vCPUs (AMD EPYC, Intel Xeon).", "r²SCAN relaxation of the glass in our DFT code, 6 runs (132 atoms): 145 to 935 s each on 16 vCPUs (AMD EPYC, Intel Xeon).", "levels of the glass in our DFT code, once with HSE06 and twice with dielectric-dependent PBE0, 6 runs (132 atoms): 199 to 347 s each on 16 vCPUs (AMD EPYC, Intel Xeon)."]}